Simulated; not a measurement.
{"formula": "HfS2", "space_group": "P6_3/mmc", "property": "point defect", "of": {"defect": "S vacancy"}, "method": {"name": "HSE06 supercell at one k-point, with the atoms held where r²SCAN+rVV10 left them after a search in PBEsol, and corrected for its size", "program": "VASP 6.6.1, with our DFT code for the band gap and the permittivities, and pydefect 0.10.1 for the correction", "known_error": "Seven anion vacancies' levels were 0.5 eV from measured ones on average."}, "notes": ["Charges from +2 to 0 were calculated, in a supercell of 54 atoms whose images lie 10.9 Å apart. There, at one mean-value k-point, away from Γ, VASP relaxed five defect structures with PBEsol, and then, with r²SCAN+rVV10, the best at each charge that the defect held. A relaxation stops, often at its first step in the second functional, once it is predicted to gain under 4 meV more in the first or 8 meV in the second, and that gain is counted. One that runs out of steps may have up to 50 meV left. The size correction (after Kumagai and Oba) uses a static permittivity of 4 to 32 by axis.", "The remaining notes are on the crystal's structure and ground state.", "The gap in r²SCAN+rVV10 is typically 20 to 30% too narrow, by our tests."], "caution": "Some of these results are doubtful; see the notes after them.", "structure": {"cell": {"a": 3.63, "c": 12.9}, "sites": [["Hf", "2a", 0, 0, 0], ["S", "4f", "1/3", "2/3", 0.1114]], "relaxed_in": "r²SCAN+rVV10", "starting_structure": "a calculated one from the Alexandria database"}, "values": {"host_band_gap_eV": 1.88, "stable_charges": [2, 1, 0], "further_charges_may_be_stable": true, "transition_levels": [{"charges": "+2/+1", "above_valence_band_eV": null, "below_conduction_band_eV": null}, {"charges": "+1/0", "above_valence_band_eV": null, "below_conduction_band_eV": null}]}, "ground_state": {"method": "r²SCAN+rVV10", "program": "our DFT code", "energy_above_hull_meV_per_atom": 26, "magnetic_order": "none"}, "notes_on_the_results": {"notes": ["VASP then ran HSE06 on three of the defect's structures and on the perfect cell, with the atoms held. Those are the states that were stable in r²SCAN or might become so, and the hybrid hasn't tested any other charge. The valence-band top is the perfect cell's highest level, moved by r²SCAN's step from its k-point to the true top, and the gap of 1.9 eV is HSE06's by our DFT code. These values leave out spin–orbit coupling, which narrows the ground state's gap by 0.03 eV.", "A carrier is widely spread in the hybrid. In so small a cell its exchange with itself and the size correction then make its level too deep, so that isn't settled.", "As the Fermi level rises through the gap, the defect's charge goes from +2 to +1, then 0. (+2/+1) isn't settled, and came out 1.41 eV above the valence-band top and 0.47 eV below the conduction-band bottom. (+1/0) isn't settled, and came out 1.82 eV above the valence-band top and 0.06 eV below the conduction-band bottom. No negative state was found to be stable in the gap.", "Counting from the valence-band top, the study from r²SCAN+rVV10's energies, in the same gap, has (+2/+1) at 1.56 eV; (+1/0) not settled.", "At a charge of +2, its 3 nearest Hf (at first 2.54 Å away) move about 0.3 Å outwards. At a charge of +1, with one unpaired electron and 74% of the atoms' spin on six Hf, its 3 nearest Hf (at first 2.54 Å away) move about 0.3 Å outwards. At a charge of 0, its 3 nearest Hf (at first 2.54 Å away) move about 0.35 Å outwards.", "At a charge of 0 a carrier has a wide orbital, which in so small a cell gains up to 0.10 eV too much by exchange with itself, so it may be bound that much less.", "No run was made at a negative charge, since the search stops where PBEsol shows no level of the defect's own for more electrons, so such a state isn't ruled out.", "The remaining notes are on the crystal's structure and ground state.", "The crystal lies 26 meV per atom above another structure of this formula, in space group P-3m1."]}, "run_times": {"this_property": ["Our DFT code, r²SCAN single point, 2 runs (6 atoms): 3 s (98 k-points) and 3 s (300 k-points) on 4 vCPUs (AMD EPYC).", "Our DFT code, r²SCAN single point with band energies, 3 runs (6 atoms): from 4 s (98 k-points, bands at 35 k-points) to 8 s (192 k-points, bands at 4 k-points) on 4 vCPUs (AMD EPYC), summing to 17 s.", "Our DFT code, HSE06 single point with band energies (6 atoms, 192 k-points, bands at 1 k-point): 39 s on 16 vCPUs (AMD EPYC).", "Our DFT code, r²SCAN DFPT Γ-point phonons, permittivity and Born charges with their ground state (6 atoms, 192 k-points, 576-point k-mesh for the density and further k-points of its own for the field's response): 39 s on 16 vCPUs (AMD EPYC).", "pydefect, finite-size charge corrections, 8 runs: 2 to 4 s each on 4 vCPUs, summing to 22 s.", "Its runs, timed or not, include those on the perfect crystal, and the semilocal search for the defect's structures."]}}